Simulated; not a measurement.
{"title": "A matched pair for the selective deposition of HfO₂: Hf(NMe₂)₄, with BuPO₃H₂ as the inhibitor, on TaN(100) and on HfO₂", "precursor": "Hf(NMe₂)₄ [tetrakis(dimethylamido)hafnium]", "inhibitor": "BuPO₃H₂ [butylphosphonic acid]", "co-reactant": "H₂O [water]", "series": ["Selective deposition: Hf(NMe₂)₄ [tetrakis(dimethylamido)hafnium], after BuPO₃H₂ [butylphosphonic acid], on two surfaces. The first is each member in turn, and the second is amorphous HfO₂ with 6.7 OH per nm²", "Selective deposition: Hf(NMe₂)₄ [tetrakis(dimethylamido)hafnium], after each inhibitor, on two surfaces. The first is bare cubic TaN(100), distorted, and the second is amorphous HfO₂ with 6.7 OH per nm²"], "method": "Plane-wave PAW DFT, on periodic slabs. Learned potentials quenched any glass and proposed the poses and paths, and r²SCAN+rVV10 refined the lowest, so it gives the structures, bond lengths and charges. The other functionals' energies are single points on those structures, with hybrids only where the slab has a gap. A lower pose or path may exist, and only a few sorts of first reaction were searched. On a layer those were up to three sorts at what is left of the surface, and one attack on the inhibitor.", "known_errors": "Such calculations failed our test of whether they predict a measured selectivity. A kinetic rule, which we fixed beforehand, turned their energies into a call of growth on one surface, on the other, or with no selectivity. It was right for 22 of 50 published cases (44%), where always saying “no selectivity” is right for 25. Of the 25 selective cases it got 6 and had 3 backwards, and it called 9 of the other 25 selective. Where all the functionals agreed it was right for 19 of 38. On 24 further cases it got 11, as does that same guess. This tests the slabs, the energies and that rule together, and says nothing of any one energy's accuracy. The simpler comparisons of rates that are given here weren't tested themselves, and neither they nor the methods' agreement should be read as a forecast of whether or where a film grows. Each surface is one small, ideal patch, which is taken to stay as it is. A rate is that of the most reactive site that was found, however scarce, so a face with few such sites can seem as reactive as one with many. Steps, grain boundaries, dirt, later reactions, the precursor's decomposition in the gas and the growth of nuclei are left out, so a ratio of first steps' rates isn't a film's selectivity. This method's transition states missed our check against measurements: r²SCAN+rVV10 put 18 of 19, mostly of small molecules on silicon and metals, lower against the gas than experiments do, and was off by 0.38 eV on average (76% of their mean size, or 3.7 decades in a rate at 250 °C), and rev-vdW-DF2 by 0.30 eV (59%). A second check judged r²SCAN+rVV10's mean errors by pass marks that we fixed beforehand. Its measurements are mostly of small molecules, and its desorptions mostly of weakly bound ones, near 200 K. The 55 free-energy barriers to desorption from metals were 22% off, mostly too high, which passes, but is no better than guessing one value for all (rev-vdW-DF2 was 30% off, mostly too low, and misses). Without Au and Ag r²SCAN+rVV10's error is 32%, which would miss. The 31 on bare oxides and graphite were 18% off, which passes (rev-vdW-DF2 was 29% off, and misses). The 20 prefactors of desorption were 1.5 decades off, mostly too high, which only just passes, but is no better than guessing one value for all. The 16 free-energy barriers to a first reaction on metals were 26% off, mostly too low, which misses (rev-vdW-DF2 was 26% off, mostly too low, and misses). The 14 free-energy barriers to a layer's decomposition on metals were 51% off, mostly too high, which misses, and is no better than guessing one value for all (rev-vdW-DF2 was 50% off, and misses). The worst was four times too high, in a perfect layer that left its fragments no free site, and 3 more layers gave no value. The 10 chances that a precursor reacts at a collision were 4.2 decades off, too high in 8, which misses, and is no better than guessing one value for all (rev-vdW-DF2 was 4.0 decades off, too high in 8, and misses). About half of those references are our estimates from the dose that saturates a face, whereas the calculation is for its best site. The 12 chances that H₂ or CH₄ reacts at a collision with a metal were 1.6 decades off, too high in 12, which passes (rev-vdW-DF2 was 1.0 decades off, too high in 10, and passes). The 43 full layers' densities were 27% off, which misses. On metals the outcome was right for 42 of 43 molecules that react on heating, and 18 of 27 that leave whole, which misses. Another 5 of its slowest cases hadn't ended. No rate was checked for a precursor of Mo, Ru or Hf, on a native oxide, or for any precursor on a layer. The TaN(100) slab isn't in its lowest form. The values here count from the slab as it was prepared, unless they say otherwise. We didn't test whether a state has taken a lower form. Our TaN(100) has only three planes, which may be too few. ", "definitions": "Energies are electronic ones, in eV, with no zero-point term. A binding energy, a top and a reaction energy count from the surface and the molecule apart, and are negative where they lie lower. A reaction's top is its highest saddle, or what stands in for one, and its products may lie higher still. Its barrier is that top above the whole molecule's bound state, as it's given. No barrier was searched between that state and the gas or a path's start, so the desorption barrier is taken as the binding's size. A reaction's values are those of the site where its path was followed, and its product may lie lower at another. A table of the fastest reaction's rates takes each method's own fastest at each temperature. But on a layer each reaction's way in from the gas was followed too, and gives the top where it's the harder step. A layer's loss counts from the intact layer, with any co-reactant apart. It's that of one of the better-held molecules, so a weaker one may go sooner, and the last ones later. A method that has no value for it is given r²SCAN+rVV10's in the fates. Those and the uptakes are a freshly dosed layer's, before any co-reactant. A star marks what is bound to the surface, and ·H a molecule or ligand that has taken up a hydrogen.", "rates": {"about": "Rates are by transition-state theory, from each named method's energies on r²SCAN+rVV10's structures, with a value for each temperature. The spread is the range of the methods' logarithms. rev-vdW-DF2 and optB88-vdW are close kin, so their agreement shows little. Gases are ideal, with their translation, rigid rotation, symmetry number and spin. Calculated vibrations are r²SCAN+rVV10's harmonic ones, of the whole molecule and of the surface's light atoms that it engages. A small imaginary one counts as real, and any under 50 cm⁻¹ is raised to that. Estimated vibrations come from a rule of ours, which turns a gas's rigid motions into soft vibrations and is fitted to calculated ones, so their prefactors are only typical ones. On 919 calculated states, most of them outside that fit, it misses the free energy's thermal part by 12% on average (about 13-fold in a rate at 280 °C), and by far more with bulky ligands, so it's shifted to match a like calculated state where there is one. For a bulky precursor that is bonded or reacting on an insulator's layer, that shift instead comes from fits of ours to how tightly its structure is held, made on about 4,000 calculated states. With each face left out in turn, they miss those states' thermal part by 5% on average (about threefold in a rate at 250 °C). They're less sure in the most crowded states, and at a top that is no saddle. On a conductor's layer the same fits are used, and are less sure, since they were made on insulators. They're corrected there by half of their mean miss on the clean face, for that precursor or else for others. Every site is taken to cover 0.2 nm², to match the calculated one, to ignore its neighbours and to trap each molecule that strikes it while it's empty. Desorption follows from that by detailed balance. “At once” marks a constant over kT/h, about 10¹³ s⁻¹, where this theory fails and no spread is given. A reaction's rate is how fast an unreacted site is converted for good, if that were its only reaction. A product can fall back until its by-product leaves, or until a further step uses it up, which is assumed to take a second. Only the time that a site spends unreacted is counted, so a rate can exceed that step's. A reaction with no barrier, whose product lies below the bound molecule, is taken straight from the gas, with no wait as that molecule, so its rate is an upper limit. A layer's group that leaves as a molecule counts as lost only once it's in the gas. An H atom that splits off an arriving molecule on a metal is assumed not to return. The rate includes the wait for a molecule, so it can't exceed the collisions, and methods that all reach that limit may still differ on the barrier. Tunnelling, other conformers and a weakly bound molecule's free gliding are left out, so the spread isn't the whole error. These are single steps on an ideal face, and not rates of growth.", "celsius": [150, 250, 350], "pressures_Pa": {"precursor": 10, "inhibitor": 100, "co-reactant": 100}}, "surfaces": {"TaN(100)": {"is": "bare cubic TaN(100), distorted", "note": "Real cubic TaN has vacancies. This perfect, thin slab distorts, which lifts one top N in four and lowers the energy by about 0.17 eV for each top Ta. That pattern is this cell's, not a measured one, and an adsorbate can change it.", "work_function_eV": {"r²SCAN+rVV10": 3.34}}, "HfO₂": {"is": "amorphous HfO₂ with 6.7 OH per nm²", "note": "This is one patch of 1.2 nm² of one glass, whose sites differ from each other and from other patches'.", "slab's_band_edges_from_the_vacuum_eV": {"r²SCAN+rVV10": {"highest_filled": -5.69, "lowest_empty": -1.4}, "HSE06-D3(BJ)": {"highest_filled": -6.39, "lowest_empty": -1.07}}}}, "precursor_on_the_clean_surfaces": {"TaN(100)": {"cell": "1.54 nm², 96 atoms before the gas, 3×3 k-points and 510 eV", "doubts": ["Some of these results are doubtful; see the notes after them."], "whole_molecule": {"held_by": "1 bond between its Hf and the face's N and 3 bonds between its N and the face's Ta", "shortest_distances_Å": {"its Hf to the face's N": 2.03, "its N to the face's Ta": 2.22}, "its_most_stretched_bond": "Hf–N, by 14%", "bader_charge_of_the_bound_molecule_e": -0.27, "binding_energy_eV": {"r²SCAN+rVV10": -4.35, "rev-vdW-DF2": -3.4, "optB88-vdW": -3.75, "spread": "0.95 eV (22%)"}, "vibrations": "calculated", "desorption": {"log10_rate_constant_per_second": {"r²SCAN+rVV10": [-26.6, -16.9, -10.4], "rev-vdW-DF2": [-15.3, -7.8, -2.7], "optB88-vdW": [-19.4, -11.1, -5.5], "spread": [11.3, 9.1, 7.7]}}}, "fastest_reaction_by_r²SCAN+rVV10_at_250_C": {"equation": "Hf(NMe₂)₄ → C₈H₂₃HfN₄* + H*, by C–H scission, on the face's metal atoms", "doubts": ["Its top is the highest structure on the lowest way through all that DFT's search calculated, and may be no true saddle.", "Some of these results are doubtful; see the notes after them."], "sort": "scission of one of its C–H bonds on the face's metal atoms", "lengths_at_its_top_Å": {"C–H, parting": 1.41}, "bader_charge_of_the_gas's_atoms_at_its_end_e": -1.15, "reaction_energy_eV": {"r²SCAN+rVV10": -4.74, "rev-vdW-DF2": -3.88, "optB88-vdW": -4.1, "spread": "0.86 eV (18%)"}, "vibrations": "calculated", "notes_on_the_results": {"doubts": ["An approximate top stands in for its transition state, so its rate is rough. By r²SCAN+rVV10 at 250 °C its H could return within a second, so its rate holds only if that H is carried off.", "Its reaction energy is that of a lower form of the product, to which no way was calculated."]}}, "other_reactions": [{"equation": "Hf(NMe₂)₄ → Hf(NMe₂)₃* + NMe₂*", "r²SCAN+rVV10": {"reaction_energy_eV": -4.38}, "notes_on_the_results": {"doubts": ["At 250 °C its product mostly falls back."]}}, {"equation": "Hf(NMe₂)₄ → C₈H₂₃HfN₄* + H*, by C–H scission, with the H going to the face's N", "no_result": "DFT followed it, but its top, its product or its rate was unsound, so its values are left out. As calculated it wasn't clearly faster than those that are given, though it might be."}], "notes_on_the_results": {"doubts": ["The face has rearranged under the bound molecule, in that 2 of its Ta–N bonds parted. The binding includes that, and no barrier to it was searched for.", "The single point of the bound molecule has a force of 0.12 eV/Å, where the run that made its structure had 0.02. That run had no spin, and the single point has moments."]}}, "HfO₂": {"cell": "1.19 nm², 105 atoms before the gas, 1×1 k-points and 540 eV", "doubts": ["Some of these results are doubtful; see the notes after them."], "whole_molecule": {"held_by": "1 bond between its Hf and the face's O, 1 bond between its N and the face's Hf and 1 hydrogen bond between its N and the face's H", "shortest_distances_Å": {"its Hf to the face's O": 2.13, "its N to the face's Hf": 2.33, "its N to the face's H": 1.88}, "its_most_stretched_bond": "Hf–N, by 11%", "bader_charge_of_the_bound_molecule_e": 0.07, "binding_energy_eV": {"r²SCAN+rVV10": -2.19, "rev-vdW-DF2": -1.83, "optB88-vdW": -2.14, "HSE06-D3(BJ)": -2.18, "ωB97M-V": -2.24, "spread": "0.41 eV (19%)"}, "vibrations": "calculated", "desorption": {"log10_rate_constant_per_second": {"r²SCAN+rVV10": [-2.5, 2.2, 5.5], "rev-vdW-DF2": [1.7, 5.7, 8.3], "optB88-vdW": [-1.9, 2.7, 5.9], "HSE06-D3(BJ)": [-2.4, 2.3, 5.5], "ωB97M-V": [-3.2, 1.7, 5.0], "spread": [4.9, 4.0, 3.3]}}}, "fastest_reaction_by_r²SCAN+rVV10_at_250_C": {"equation": "O–H* + Hf(NMe₂)₄ → O–Hf(NMe₂)₃* + HNMe₂", "doubts": ["Some of these results are doubtful; see the notes after them."], "sort": "exchange of its NMe₂ with the face's O–H", "lengths_at_its_top_Å": {"O–H, parting": 1.1, "H–N, forming": 1.5, "Hf–O, forming": 2.56}, "desorption_barrier_of_the_by_product_eV": {"r²SCAN+rVV10": 1.08, "rev-vdW-DF2": 0.94, "optB88-vdW": 1.08, "HSE06-D3(BJ)": 0.92, "ωB97M-V": 1.17, "spread": "0.25 eV (23%)"}, "vibrations": "calculated and estimated", "notes_on_the_results": {"doubts": ["Another proposed path, which might be lower, came to nothing in DFT."]}}, "other_reactions": [{"equation": "Hf(NMe₂)₄ → HfC₈H₂₄N₄(H)*, with what it took from the face in brackets", "no_result": "DFT followed it, but its top, its product or its rate was unsound, so its values are left out. As calculated it wasn't clearly faster than those that are given, though it might be."}, {"equation": "Hf(NMe₂)₄ → Hf(NMe₂)₃* + NMe₂*", "no_result": "DFT followed it, but its top, its product or its rate was unsound, so its values are left out. As calculated it wasn't clearly faster than those that are given, though it might be."}], "notes_on_the_results": {"doubts": ["The face has rearranged under the bound molecule, in that 1 of its Hf–O bonds parted. The binding includes that, and no barrier to it was searched for."]}}}, "inhibitor_on_the_clean_surfaces": {"TaN(100)": {"cell": "1.54 nm², 96 atoms before the gas, 3×3 k-points and 540 eV", "doubts": ["Some of these results are doubtful; see the notes after them."], "whole_molecule": {"held_by": "1 bond between its P and the face's N and 3 bonds between its O and the face's Ta", "shortest_distances_Å": {"its P to the face's N": 1.68, "its O to the face's Ta": 2.16}, "its_most_stretched_bond": "P–O, by 18%", "bader_charge_of_the_bound_molecule_e": -0.05, "binding_energy_eV": {"r²SCAN+rVV10": -2.79, "rev-vdW-DF2": -2.43, "optB88-vdW": -2.55, "spread": "0.36 eV (13%)"}, "vibrations": "calculated", "desorption": {"log10_prefactor_per_second_at_250_C": 20.6, "log10_rate_constant_per_second": {"r²SCAN+rVV10": [-11.5, -5.3, -1.2], "rev-vdW-DF2": [-7.2, -1.8, 1.8], "optB88-vdW": [-8.6, -3.0, 0.8], "spread": [4.3, 3.5, 3.0]}}}, "fastest_reaction_by_r²SCAN+rVV10_at_250_C": {"equation": "BuPO₃H₂ → O₂P(OH)Bu* + H*, by O–H scission, with the H going to the face's N", "doubts": ["Some of these results are doubtful; see the notes after them."], "sort": "scission of its O–H bond at the face's N", "bader_charge_of_the_gas's_atoms_at_its_end_e": -0.42, "vibrations": "calculated", "notes_on_the_results": {"doubts": ["No barrier was found on the path to its product, so its rate is an upper limit.", "Its reaction energy is that of a lower form of the product, to which no way was calculated."]}}, "other_reactions": [{"equation": "BuPO₃H₂ → O₂P(OH)Bu* + H*, by O–H scission, on the face's metal atoms"}], "notes_on_the_results": {"doubts": ["The bound molecule's P has become five-fold, by a covalent bond to the face's N. The binding includes that addition, and no barrier to it was searched for.", "The single point of the bound molecule has a force of 0.17 eV/Å, where the run that made its structure had 0.02. That run had no spin, and the single point has moments."]}}, "HfO₂": {"cell": "1.19 nm², 105 atoms before the gas, 1×1 k-points and 540 eV", "whole_molecule": {"held_by": "1 bond between its O and the face's Hf and 2 hydrogen bonds between its H and the face's O", "shortest_distances_Å": {"its O to the face's Hf": 2.17, "its H to the face's O": 1.44}, "its_most_stretched_bond": "O–H, by 10%", "bader_charge_of_the_bound_molecule_e": -0.06, "binding_energy_eV": {"r²SCAN+rVV10": -2.2, "rev-vdW-DF2": -1.91, "optB88-vdW": -2.15, "HSE06-D3(BJ)": -2.32, "ωB97M-V": -2.15, "spread": "0.41 eV (19%)"}, "vibrations": "calculated", "desorption": {"log10_prefactor_per_second_at_250_C": 20.8, "log10_rate_constant_per_second": {"r²SCAN+rVV10": [-5.4, -0.3, 3.0], "rev-vdW-DF2": [-1.9, 2.5, 5.4], "optB88-vdW": [-4.8, 0.1, 3.4], "HSE06-D3(BJ)": [-6.8, -1.5, 2.1], "ωB97M-V": [-4.7, 0.2, 3.5], "spread": [4.9, 4.0, 3.3]}}}, "fastest_reaction_by_r²SCAN+rVV10_at_250_C": {"equation": "OH* + BuPO₃H₂ → O₂P(OH)Bu* + H₂O", "doubts": ["Some of these results are doubtful; see the notes after them."], "sort": "condensation of its O–H with the face's O–H group", "lengths_at_its_top_Å": {"O–H, parting": 1.61, "H–O, forming": 0.99, "Hf–O, forming": 2.83}, "vibrations": "calculated and estimated", "log10_prefactor_per_second_at_250_C": 12.7, "notes_on_the_results": {"doubts": ["Another proposed path, which might be lower, came to nothing in DFT.", "One of its bonds parts where no saddle was located, so its saddle is that of another stage."]}}, "other_reactions": [{"equation": "BuPO₃H₂ → PC₄H₁₀O₃* + H*", "notes_on_the_results": {"doubts": ["No barrier was found."]}}, {"equation": "BuPO₃H₂ → O₂P(OH)Bu* + H*, by O–H scission", "doubts": ["Some of these results are doubtful; see the notes after them."], "notes_on_the_results": {"doubts": ["At 250 °C its product mostly falls back.", "Another proposed path, which might be lower, came to nothing in DFT."]}}]}}, "inhibitor_layers": {"TaN(100)": {"form": "a layer of PC₄H₁₀O₃ from BuPO₃H₂, held by O–Ta bonds (BuPO₃H₂ → PC₄H₁₀O₃* + ½ H₂)", "doubts": ["Some of these results are doubtful; see the notes after them."], "molecules_in_the_cell": 8, "molecules_per_nm2": 5.2, "height_Å": 8.1, "bonds_to_the_face": {"O–Ta": {"for_each_molecule": 2.0, "mean_Å": 2.13}}, "share_of_the_face_hidden_from_above": 1.0, "widest_opening_from_above_Å": 0.0, "widest_opening_with_one_missing_Å": 1.0, "energy_of_adding_the_first_eV": {"r²SCAN+rVV10": -4.09, "rev-vdW-DF2": -3.64, "optB88-vdW": -3.84, "spread": "0.45 eV (11%)"}, "loss_by_heat": {"equation": "C₄H₁₀O₃P* → C₄H₁₀O₂P* + O*", "doubts": ["An acid's layer on a metal may also decompose by C–H scission, which wasn't searched, and so may go far sooner than this.", "Some of these results are doubtful; see the notes after them."], "reaction_energy_eV": {"r²SCAN+rVV10": 1.21, "rev-vdW-DF2": 1.05, "optB88-vdW": 1.0, "spread": "0.21 eV (17%)"}, "vibrations": "calculated and estimated", "notes_on_the_results": {"doubts": ["By r²SCAN+rVV10 at 250 °C its product mostly falls back, so its rate of crossing is an upper limit on its decomposing by this path.", "In C₄H₁₀O₃P* → C₄H₁₀O₂P* + O* nothing was followed to the gas. Its products were reached by no joined path, and may still lie far above their lowest places. So the molecule may decompose nearly as fast as it crosses that top."]}}, "loss_by_H₂O": {"equation": "C₄H₁₀O₃P* + H₂O → BuPO₃H₂ + OH*", "doubts": ["Some of these results are doubtful; see the notes after them."], "note": "In r²SCAN+rVV10 its top is crossed far faster than this, and the rate is set by the escape of what leaves.", "reaction_energy_with_the_by_product_in_the_gas_eV": {"r²SCAN+rVV10": 2.6, "rev-vdW-DF2": 2.45, "optB88-vdW": 2.73, "spread": "0.28 eV (11%)"}, "vibrations": "calculated", "notes_on_the_results": {"doubts": ["Bonds other than its own changed too, and the energies include that.", "At the end of the path of C₄H₁₀O₃P* + H₂O → BuPO₃H₂ + OH*, what should leave has given a proton back to the co-reactant. So that state isn't the equation's products, and no energy is given for those on the surface."]}}, "notes_on_the_results": {"doubts": ["The program warned of the clean slab (uncompensated moments).", "The single point of the cell with 4 molecules lies 0.06 eV below its relaxation's last energy, so the two are in unlike electronic states.", "The single point of the cell with 5 molecules lies 0.05 eV below its relaxation's last energy, so the two are in unlike electronic states.", "The program warned of the cell with 5 molecules (changed order).", "The program warned of the cell with 9 molecules (density in vacuum).", "The metal is weakly magnetic at some coverages and not at others, which may be the functional's or the k-mesh's doing."]}}, "HfO₂": {"form": "a layer of PC₄H₁₀O₃ from BuPO₃H₂, held by O–Hf bonds, in place of some of the face's OH (BuPO₃H₂ + OH* → PC₄H₁₀O₃* + H₂O)", "doubts": ["Some of these results are doubtful; see the notes after them."], "molecules_in_the_cell": 4, "molecules_per_nm2": 3.3, "height_Å": 5.4, "bonds_to_the_face": {"O–Hf": {"for_each_molecule": 2.0, "mean_Å": 2.19}}, "hydrogen_bonds": {"the face's O–H to its O": {"for_each_molecule": 0.5, "mean_Å": 2.08}, "its O–H to the face's O": {"for_each_molecule": 0.5, "mean_Å": 1.73}}, "share_of_the_face_hidden_from_above": 0.93, "widest_opening_from_above_Å": 1.6, "widest_opening_with_one_missing_Å": 3.3, "face's_protons_left_in_the_cell": {"O–H": 4}, "energy_of_adding_the_first_eV": {"r²SCAN+rVV10": -2.15, "rev-vdW-DF2": -1.81, "optB88-vdW": -2.03, "HSE06-D3(BJ)": -2.25, "ωB97M-V": -2.28, "spread": "0.47 eV (22%)"}, "loss_by_heat": {"equation": "C₄H₁₀O₃P* + H* → BuPO₃H₂", "doubts": ["Some of these results are doubtful; see the notes after them."], "note": "In r²SCAN+rVV10 its top is crossed far faster than this, and the rate is set by the escape of what leaves.", "reaction_energy_with_the_by_product_in_the_gas_eV": {"r²SCAN+rVV10": 4.0, "rev-vdW-DF2": 3.52, "optB88-vdW": 3.91, "HSE06-D3(BJ)": 4.0, "ωB97M-V": 4.18, "spread": "0.66 eV (16%)"}, "vibrations": "calculated and estimated", "notes_on_the_results": {"doubts": ["Its top has no imaginary vibration among the atoms that were moved, so it's very flat, or needs more of the face to move.", "The layer is crowded, in that its weakest molecule gains up to 0.8 eV less than a lone one in r²SCAN+rVV10. Any one molecule's loss can relieve that, so a fast loss may only thin the layer."]}}, "loss_by_H₂O": {"equation": "C₄H₁₀O₃P* + H₂O → BuPO₃H₂ + OH*", "doubts": ["Some of these results are doubtful; see the notes after them."], "note": "In r²SCAN+rVV10 its top is crossed far faster than this, and the rate is set by the escape of what leaves.", "reaction_energy_with_the_by_product_adsorbed_eV": {"rev-vdW-DF2": 0.0, "optB88-vdW": -0.08, "HSE06-D3(BJ)": 0.04, "ωB97M-V": -0.06}, "reaction_energy_with_the_by_product_in_the_gas_eV": {"r²SCAN+rVV10": 2.16, "rev-vdW-DF2": 1.96, "optB88-vdW": 2.25, "HSE06-D3(BJ)": 2.34, "ωB97M-V": 2.32, "spread": "0.38 eV (18%)"}, "vibrations": "calculated", "notes_on_the_results": {"doubts": ["Its saddle is very loose, or another motion's.", "This is of H₂O's binding. The face has rearranged under the bound molecule, in that 1 of its Hf–O bonds parted. The binding includes that, and no barrier to it was searched for.", "The layer is crowded, in that its weakest molecule gains up to 0.8 eV less than a lone one in r²SCAN+rVV10. Any one molecule's loss can relieve that, so a fast loss may only thin the layer."]}}, "notes_on_the_results": {"doubts": ["A proton moved as the first molecule relaxed, so that its energy is that of PC₄H₉O₃, and not quite its equation's.", "Its first molecule's energy is -2.15 eV in r²SCAN+rVV10, where the separate calculation of its reactions on the clean face gave -1.65, at another site or in another pose or cell."]}}}, "precursor_on_a_full_layer": {"TaN(100)": {"cell": "1.54 nm², with 240 atoms in the slab and its layer, 3×3 k-points and a cutoff of 540 eV", "not_searched": ["The clean face's reaction Hf(NMe₂)₄ → C₈H₂₃HfN₄* + H*, by C–H scission, with the H going to the face's N wasn't searched here."], "whole_molecule": {"held_by": "no bond or hydrogen bond, going by distances", "shortest_distances_Å": {"its H to an inhibitor's H": 2.35}, "height_of_its_Hf_above_the_undisturbed_layer's_highest_heavy_atom_Å": 3.7, "bader_charge_of_the_bound_molecule_e": 0.01, "binding_energy_eV": {"r²SCAN+rVV10": -0.58, "rev-vdW-DF2": -0.47, "optB88-vdW": -0.78, "spread": "0.31 eV (53%)"}, "vibrations": "estimated", "desorption": {"log10_rate_constant_per_second": {"r²SCAN+rVV10": ["at once", "at once", "at once"], "rev-vdW-DF2": ["at once", "at once", "at once"], "optB88-vdW": [11.2, 12.7, "at once"]}}}}, "HfO₂": {"cell": "1.19 nm², with 169 atoms in the slab and its layer, 1×1 k-points and a cutoff of 540 eV", "not_searched": ["The clean face's reaction Hf(NMe₂)₄ → Hf(NMe₂)₃* + NMe₂* wasn't searched here."], "whole_molecule": {"held_by": "no bond or hydrogen bond, going by distances", "shortest_distances_Å": {"its Hf to an inhibitor's H": 3.25}, "height_of_its_Hf_above_the_undisturbed_layer's_highest_heavy_atom_Å": 2.3, "bader_charge_of_the_bound_molecule_e": 0.03, "binding_energy_eV": {"r²SCAN+rVV10": -0.78, "rev-vdW-DF2": -0.69, "optB88-vdW": -1.05, "HSE06-D3(BJ)": -0.8, "ωB97M-V": -0.87, "spread": "0.36 eV (46%)"}, "vibrations": "estimated", "desorption": {"log10_prefactor_per_second_at_250_C": 19.1, "log10_rate_constant_per_second": {"r²SCAN+rVV10": [11.1, 12.6, "at once"], "rev-vdW-DF2": [12.2, "at once", "at once"], "optB88-vdW": [7.9, 10.1, 11.5], "HSE06-D3(BJ)": [10.9, 12.5, "at once"], "ωB97M-V": [10.0, 11.8, 12.9], "spread": [4.3, null, null]}}}, "other_reactions": [{"equation": "Hf(NMe₂)₄ → HfC₈H₂₄N₄(H)*, with what it took from the face in brackets", "doubts": ["Some of these results are doubtful; see the notes after them."], "r²SCAN+rVV10": {"reaction_energy_eV": 0.15}, "notes_on_the_results": {"doubts": ["At 250 °C its product mostly falls back.", "Its saddle wasn't followed down to the reactants and the products.", "Its product has a HfC₈H₂₅N₄ with no bond to the face or the layer. Whether that would stay wasn't calculated."]}}]}}, "precursor_on_a_layer_with_one_molecule_missing": {"TaN(100)": {"cell": "1.54 nm², with 222 atoms in the slab and its layer, 3×3 k-points and a cutoff of 540 eV", "not_searched": ["The clean face's reaction Hf(NMe₂)₄ → C₈H₂₃HfN₄* + H*, by C–H scission, with the H going to the face's N wasn't searched here."], "whole_molecule": {"held_by": "no bond or hydrogen bond, going by distances", "shortest_distances_Å": {"its Hf to an inhibitor's H": 3.12}, "height_of_its_Hf_above_the_undisturbed_layer's_highest_heavy_atom_Å": 2.1, "bader_charge_of_the_bound_molecule_e": 0.02, "binding_energy_eV": {"r²SCAN+rVV10": -0.83, "rev-vdW-DF2": -0.71, "optB88-vdW": -1.07, "spread": "0.36 eV (43%)"}, "vibrations": "estimated", "desorption": {"log10_prefactor_per_second_at_250_C": 19.1, "log10_rate_constant_per_second": {"r²SCAN+rVV10": [10.6, 12.2, "at once"], "rev-vdW-DF2": [11.9, "at once", "at once"], "optB88-vdW": [7.7, 9.9, 11.3], "spread": [4.2, null, null]}}}, "other_reactions": [{"equation": "Hf(NMe₂)₄ → C₈H₂₃HfN₄* + H*, by C–H scission, on the face's metal atoms", "doubts": ["Some of these results are doubtful; see the notes after them."], "r²SCAN+rVV10": {"reaction_energy_eV": 0.45}, "notes_on_the_results": {"doubts": ["Its saddle wasn't followed down to the reactants and the products.", "Its product has a HfC₈H₂₃N₄ with no bond to the face or the layer. Whether that would stay wasn't calculated.", "The search met a form of the layer that lies 0.19 eV below the one that it was given, and its energies count from that."]}}], "notes_on_the_results": {"doubts": ["The search met a form of the layer that lies 0.19 eV below the one that it was given, and its energies count from that."]}}, "HfO₂": {"cell": "1.19 nm², with 153 atoms in the slab and its layer, 1×1 k-points and a cutoff of 540 eV", "not_searched": ["The clean face's reaction Hf(NMe₂)₄ → Hf(NMe₂)₃* + NMe₂* wasn't searched here."], "whole_molecule": {"held_by": "hydrogen bonding of its N to an inhibitor's H", "shortest_distances_Å": {"its N to an inhibitor's H": 1.78}, "height_of_its_Hf_above_the_undisturbed_layer's_highest_heavy_atom_Å": -0.7, "bader_charge_of_the_bound_molecule_e": 0.08, "binding_energy_eV": {"r²SCAN+rVV10": -1.02, "rev-vdW-DF2": -0.86, "optB88-vdW": -1.27, "HSE06-D3(BJ)": -1.09, "ωB97M-V": -1.07, "spread": "0.41 eV (40%)"}, "vibrations": "estimated", "desorption": {"log10_prefactor_per_second_at_250_C": 19.1, "log10_rate_constant_per_second": {"r²SCAN+rVV10": [6.9, 9.3, 10.8], "rev-vdW-DF2": [8.8, 10.8, 12.1], "optB88-vdW": [3.9, 6.9, 8.8], "HSE06-D3(BJ)": [6.1, 8.6, 10.3], "ωB97M-V": [6.3, 8.8, 10.4], "spread": [4.9, 3.9, 3.3]}}}, "fastest_reaction_by_r²SCAN+rVV10_at_250_C": {"equation": "O–H* + Hf(NMe₂)₄ → O–Hf(NMe₂)₃* + HNMe₂, where the product has changes beyond this equation (1 more N–H bond formed with the surface's H)", "doubts": ["Some of these results are doubtful; see the notes after them."], "sort": "exchange of its NMe₂ with the face's O–H", "lengths_at_its_top_Å": {"O–H, parting": 1.19, "H–N, forming": 1.33, "Hf–O, forming": 3.29}, "reaction_energy_with_the_by_product_in_the_gas_eV": {"r²SCAN+rVV10": -2.6, "rev-vdW-DF2": -2.26, "optB88-vdW": -2.66, "HSE06-D3(BJ)": -2.59, "ωB97M-V": -2.87, "spread": "0.61 eV (23%)"}, "vibrations": "calculated and estimated", "log10_prefactor_per_second_at_250_C": 8.6, "notes_on_the_results": {"doubts": ["Other bonds changed too, or an inhibitor was pushed up, and the energies include that."]}}, "other_reactions": [{"equation": "Hf(NMe₂)₄ → its products* (H–N formed)", "doubts": ["Some of these results are doubtful; see the notes after them."], "r²SCAN+rVV10": {"reaction_energy_eV": -1.77}, "notes_on_the_results": {"doubts": ["No barrier was found.", "At 250 °C its product mostly falls back.", "That nothing hinders its way from the gas is the learned potential's finding alone.", "Other bonds changed too, or an inhibitor was pushed up, and the energies include that."]}}]}}, "comparison": {"about": "These are calculated steps on ideal slabs, and no forecast of whether or where a film grows, even where the methods agree. A rule that we built on such steps called 22 of 50 published cases of selective deposition rightly (44%), where always saying “no selectivity” gets 25. What follows comes from the same states as the rates above. The precursor's uptake is how often an empty site gains it for at least a second. Where the bound molecule stays that long, every collision is assumed to count, less any that a calculated saddle before that state turns back. Otherwise it's the collisions times the chance of its likeliest reaction that leaves its central atom there. It has a range where a product can fall back or carry that atom off, or where the whole molecule, if it ignored its neighbours, would fill most sites but leaves within a second, as the further step that uses that state up takes a second or no time. Where r²SCAN+rVV10 has a by-product leave within that second, its calculated exit is the further step, and gives no range. By our own criterion the inhibitor stays where a lone molecule takes the layer's form within 100 s at 100 Pa, and then can't return to the gas within a second. A form that loses an H to a metal, or an acidic one to a bare metallic nitride's N or a metal's adsorbed O (whose hop to the metal is assumed), stays instead unless it's over 0.2 eV uphill in free energy, with that H adsorbed or gone as H₂ at 0.1 Pa, and always where we lack the H's energy. The layer is then taken to be complete, unless heat removes one of its molecules, or takes one over the top of a scission on a metal (other than a β hydrogen's), within a second, which may only thin it, and the precursor then has no rate. Nor has it where a form that wouldn't last crosses such a top, or loses one of two fragments other than H, sooner than it returns to the gas. Otherwise, where no form stays the surface is taken to be clean, though a few molecules may still break there, and where only another form does, whose layer wasn't calculated, the precursor has no rate. A layer is full by our own cut-off on what a further molecule gains, and a missing molecule's site is as it was before the inhibitor came. Further bonds, cross-links and reactions of a molecule's leftover ligands are left out, and only a few sorts of loss were searched. A form that has given off a by-product is assumed not to return, though on a hydroxylated oxide it might, by taking a neighbouring OH's proton.", "the_inhibitor's_fate": {"TaN(100)": {"note": "These leave out a possible way of decomposing, which wasn't searched.", "r²SCAN+rVV10": ["stays", "stays", "stays"], "rev-vdW-DF2": ["stays", "stays", "stays"], "optB88-vdW": ["stays", "stays", "stays"]}, "HfO₂": {"r²SCAN+rVV10": ["stays", "stays", "stays"], "rev-vdW-DF2": ["stays", "stays", "stays"], "optB88-vdW": ["stays", "stays", "stays"], "HSE06-D3(BJ)": ["stays", "stays", "stays"], "ωB97M-V": ["stays", "stays", "stays"]}}, "log10_of_the_precursor's_uptake_on_TaN(100)_over_that_on_HfO₂": {"without the inhibitor": {"r²SCAN+rVV10": [0.0, 0.0, 0.0], "rev-vdW-DF2": [0.0, 0.0], "optB88-vdW": [0.0, 0.0, 0.0]}}, "at_250_C": {"the inhibitor": "By r²SCAN+rVV10, on TaN(100) the inhibitor stays, and on HfO₂ it stays. On TaN(100) the layer may decompose far sooner than calculated, by a scission that wasn't searched. On HfO₂ one more molecule would still lower the free energy, by up to 0.8 eV, so a real layer may be denser, and may block better. The film's own surface is like HfO₂, so in this model further doses of the inhibitor would fare on the film as they do there.", "without the inhibitor": "By r²SCAN+rVV10, on TaN(100) the precursor binds by 4.3 eV and stays, and is assumed to be taken up at every collision, which is an upper limit, as any barrier on its way in is left out. On TaN(100) the face has to rearrange to reach its bound state. On HfO₂ the precursor is taken up by reacting (O–H* + Hf(NMe₂)₄ → O–Hf(NMe₂)₃* + HNMe₂), at about 10^4 s⁻¹. Its calculated uptake is within tenfold on the two by all 3 methods. It's over 1 s⁻¹ on both by all 3 methods."}}}